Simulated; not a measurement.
{"conductor": "NiSi (MnP type)", "space_group": "Pnma (62)", "shape": "a free-standing (010) film", "atoms_in_the_bare_cut's_repeat": "Ni6Si6", "nominal_thickness_nm_at_r²SCAN's_lattice": 0.5, "series": ["The (010) films of NiSi (MnP type)"], "about": "The ballistic conductance counts the channels that are open along the current, with the atoms at rest. It's the most that this perfect periodic structure could pass, with ideal contacts, and isn't a resistivity: a real line conducts far less once it's longer than a mean free path, and roughness can scatter its surface's states most.", "method": "Plane-wave PAW DFT in VASP, in r²SCAN, PBEsol and RPBE, at 450 eV, with the datasets Si and Ni, about 15 Å of vacuum and no dipole correction. The structure is r²SCAN's, and in PBEsol and RPBE it's scaled evenly to that method's own bulk volume, without being relaxed again. The self-consistent run, which gives the work function, has a Gaussian smearing of 0.06 eV, and k-points that span 60 Å or more. In its fixed potential we took the bands and their slopes at 633 k-points in r²SCAN, on a mesh that is 3 times as fine near the Fermi level. Our own script then continued each level linearly across its cell of that mesh, found the chemical potential at 300 K, and averaged the number of open channels over the electrons' energies. The bulk's values are calculated likewise, along the same direction. The nominal thickness is that of a layer that holds the conductor's atoms at the bulk's mean volume for an atom. The excess energy is at 0 K, over as much of the bulk crystal as its atoms make. 1 fΩ m² is 10⁻¹⁵ Ω m², and one quantum is 77.5 µS.", "structure_found_by": "It's a flat cut through the crystal. It keeps r²SCAN's bulk lattice along its plane, in the shortest repeat. PBEsol relaxed all its atoms, both as cut and from a shaken start with no symmetry. The shaken one ended no lower, to within 5 meV, so r²SCAN then relaxed the other. Longer repeats and other packings weren't searched, so it needn't be the lowest form, and a real film might reconstruct or break up. r²SCAN's relaxation has 0.1 eV of smearing, and k-points that span 40 Å or more. With those it also tried a start with parallel moments and one with mixed signs. No moment of 0.1 μB stayed that lowers the cell by 3 meV, so the final runs start with no spin.", "tests": "Our sums gave free electrons' exact conductance within 1% in one, two and three dimensions, but they can miscount at a node or a small gap, usually upwards, unless the mesh there is very fine. Several metals' bulk conductances are within about 1% of those that a second code, our DFT code, gave by another method, and CoSi's and CuAl2's within 3%. A finer mesh moved most tested bulks' by at most about 1%. In seven films, of Cu, Ru, Mo, NiAl, MoP, CoSi and NbAs, a cutoff of 600 eV, 5 Å more vacuum, denser k-points or a finer mesh for the bands moved r²SCAN's conductance by at most 1.1%, its excess energy by 0.4% and its work function by 0.03 eV (0.7%). ", "lab_check": "The conductance hasn't been checked against measurements. The work functions missed our check, on 24 clean faces of ten elements, in films of 1.5 nm or more, against Derry, Kern and Worth's recommended values (as arXiv:1902.07811 quotes them). On average r²SCAN's were 0.28 eV (5.9%) off, PBEsol's 0.20 eV (4.2%) and RPBE's 0.41 eV (8.7%), mostly too low, where our mark was 5%. Their changes between faces were 38 to 43% off, against a mark of 35%, though about 89% had the right sign.", "results": {"r²SCAN": {"ballistic_conductance_along": {"[100]": {"in_quanta_of_2e2_over_h_per_nm_of_width": 3.83, "per_area_of_the_cross_section_per_fOhm_m2": 0.593, "the_bulk's_per_fOhm_m2": 0.647, "over_the_bulk's": 0.916, "quanta_with_the_chemical_potential_shifted_by_eV": {"-0.2": 4.09, "-0.1": 3.65, "+0.1": 4.2, "+0.2": 4.68}, "conductivity_over_the_bulk's_if_all_states_had_one_lifetime": 0.529}, "[001]": {"in_quanta_of_2e2_over_h_per_nm_of_width": 4.56, "per_area_of_the_cross_section_per_fOhm_m2": 0.705, "the_bulk's_per_fOhm_m2": 0.502, "over_the_bulk's": 1.4, "quanta_with_the_chemical_potential_shifted_by_eV": {"-0.2": 3.95, "-0.1": 4.16, "+0.1": 5.02, "+0.2": 5.47}, "conductivity_over_the_bulk's_if_all_states_had_one_lifetime": 1.11}}, "density_of_states_at_the_chemical_potential_per_eV_and_atom_of_the_conductor": 0.361, "the_bulk's_density_of_states": 0.248, "work_function_eV": 4.69, "excess_energy_eV_per_atom": 0.585, "excess_energy_per_nominal_surface_J_m2": 1.97}, "PBEsol": {"lengths_scaled_by": 0.9976, "ballistic_conductance_along": {"[100]": {"in_quanta_of_2e2_over_h_per_nm_of_width": 3.87, "per_area_of_the_cross_section_per_fOhm_m2": 0.6, "the_bulk's_per_fOhm_m2": 0.654, "over_the_bulk's": 0.917, "quanta_with_the_chemical_potential_shifted_by_eV": {"-0.2": 4.18, "-0.1": 3.69, "+0.1": 4.17, "+0.2": 4.72}, "conductivity_over_the_bulk's_if_all_states_had_one_lifetime": 0.521}, "[001]": {"in_quanta_of_2e2_over_h_per_nm_of_width": 4.69, "per_area_of_the_cross_section_per_fOhm_m2": 0.728, "the_bulk's_per_fOhm_m2": 0.511, "over_the_bulk's": 1.42, "quanta_with_the_chemical_potential_shifted_by_eV": {"-0.2": 3.97, "-0.1": 4.22, "+0.1": 5.16, "+0.2": 5.66}, "conductivity_over_the_bulk's_if_all_states_had_one_lifetime": 1.11}}, "density_of_states_at_the_chemical_potential_per_eV_and_atom_of_the_conductor": 0.382, "the_bulk's_density_of_states": 0.258, "work_function_eV": 4.7, "excess_energy_eV_per_atom": 0.619, "excess_energy_per_nominal_surface_J_m2": 2.1}, "RPBE": {"lengths_scaled_by": 1.0158, "ballistic_conductance_along": {"[100]": {"in_quanta_of_2e2_over_h_per_nm_of_width": 3.64, "per_area_of_the_cross_section_per_fOhm_m2": 0.555, "the_bulk's_per_fOhm_m2": 0.637, "over_the_bulk's": 0.87, "quanta_with_the_chemical_potential_shifted_by_eV": {"-0.2": 4.2, "-0.1": 3.64, "+0.1": 4.19, "+0.2": 4.84}, "conductivity_over_the_bulk's_if_all_states_had_one_lifetime": 0.493}, "[001]": {"in_quanta_of_2e2_over_h_per_nm_of_width": 4.55, "per_area_of_the_cross_section_per_fOhm_m2": 0.693, "the_bulk's_per_fOhm_m2": 0.49, "over_the_bulk's": 1.41, "quanta_with_the_chemical_potential_shifted_by_eV": {"-0.2": 4.04, "-0.1": 4.21, "+0.1": 5.1, "+0.2": 5.72}, "conductivity_over_the_bulk's_if_all_states_had_one_lifetime": 1.1}}, "density_of_states_at_the_chemical_potential_per_eV_and_atom_of_the_conductor": 0.399, "the_bulk's_density_of_states": 0.276, "work_function_eV": 4.5, "excess_energy_eV_per_atom": 0.487, "excess_energy_per_nominal_surface_J_m2": 1.59}}, "agreement_on_the_conductance_per_area": {"[100]": {"range_across_methods_as_percent_of_their_mean": 8, "it_is": "below the bulk's in every method"}, "[001]": {"range_across_methods_as_percent_of_their_mean": 5, "it_is": "above the bulk's in every method"}}, "inside_the_film": {"about": "In r²SCAN. The shares of the conductance along [100] weigh each state by its projections on the atoms' spheres, which favour d orbitals.", "layers": 3, "spacings_of_the_top_layers_in_the_bulk_and_here_A": [[1.669, 1.55], [1.669, 1.55]], "percent_of_the_conductance_by_layer_from_the_top": [["Ni2Si2", 36.1], ["Ni2Si2", 27.8], ["Ni2Si2", 36.1]]}, "structure_in_r²SCAN": {"repeat_A": [[5.1166, 0.0, 0.0], [0.0, 5.5713, 0.0]], "currents'_directions": {"[100]": [1.0, 0.0, 0.0], "[001]": [0.0, -1.0, 0.0]}, "atoms_A": [["Si", 3.455, -2.416, 7.587], ["Si", 0.897, -0.369, 7.587], ["Ni", 2.628, 1.054, 7.614], ["Ni", 0.069, -3.84, 7.614], ["Si", 4.179, 0.454, 9.15], ["Si", 1.62, -3.24, 9.15], ["Ni", 5.079, -1.723, 9.15], ["Ni", 2.52, -1.063, 9.15], ["Si", 3.455, -2.416, 10.713], ["Si", 0.897, -0.369, 10.713], ["Ni", 2.628, 1.054, 10.686], ["Ni", 0.069, -3.84, 10.686]]}, "run_times": ["r²SCAN relaxation of a bulk crystal, in VASP, 2 runs (8 atoms): 88 to 351 s each on 16 vCPUs (AMD EPYC).", "r²SCAN bands of a bulk crystal, in VASP (8 atoms): 718 s on 32 vCPUs (AMD EPYC).", "PBEsol relaxation of a bulk crystal, in VASP, which ended unfinished (8 atoms): 273 s on 16 vCPUs (AMD EPYC).", "PBEsol relaxation of a bulk crystal, in VASP (8 atoms): 122 s on 16 vCPUs (AMD EPYC).", "PBEsol bands of a bulk crystal, in VASP (8 atoms): 364 s on 32 vCPUs (AMD EPYC).", "RPBE relaxation of a bulk crystal, in VASP, which ended unfinished (8 atoms): 314 s on 16 vCPUs (AMD EPYC).", "RPBE relaxation of a bulk crystal, in VASP (8 atoms): 87 s on 16 vCPUs (AMD EPYC).", "RPBE bands of a bulk crystal, in VASP (8 atoms): 421 s on 32 vCPUs (AMD EPYC).", "PBEsol relaxation of a film, in VASP, 2 runs (12 atoms): 138 to 342 s each on 16 vCPUs (AMD EPYC).", "r²SCAN relaxation of a film, in VASP (12 atoms): 281 s on 16 vCPUs (AMD EPYC).", "r²SCAN single point of a film, in VASP, 2 runs (12 atoms): 603 to 897 s each on 16 vCPUs (AMD EPYC).", "r²SCAN bands of a film, in VASP (12 atoms): 7,032 s on 16 vCPUs (AMD EPYC).", "r²SCAN single point of a bulk crystal, in VASP (8 atoms): 231 s on 16 vCPUs (AMD EPYC).", "PBEsol bands of a film, in VASP (12 atoms): 1,886 s on 16 vCPUs (Intel Xeon).", "PBEsol single point of a bulk crystal, in VASP (8 atoms): 307 s on 16 vCPUs (AMD EPYC).", "RPBE bands of a film, in VASP (12 atoms): 2,395 s on 16 vCPUs (AMD EPYC).", "RPBE single point of a bulk crystal, in VASP (8 atoms): 152 s on 16 vCPUs (AMD EPYC)."]}